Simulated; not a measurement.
{"formula": "Na3Ac2PuSe6", "space_group": "C2/m", "property": "relaxed structure and formation energy", "method": {"name": "r²SCAN+rVV10", "program": "our DFT code", "known_error": "On compounds of Pa to Cm in our tests, with or without rVV10, it missed over 50 measured formation enthalpies by 0.07 to 0.08 eV per atom and 147 volumes by 2.2% on average."}, "notes": ["A learned potential took the relaxation's first steps, and DFT finished it. No distortion of lower symmetry was looked for, except any that an order of spins or orbitals brings, so the crystal may be unstable against one.", "The values with spin–orbit coupling rest on a further run, with no atom moved and the spins started along c. All the others leave it out. With Pa to Cm we haven't tested the coupling's effect on the formation energy against measurement, and it can differ much between functionals and between programs.", "The hull is built from a list of measured and predicted phases of these elements, in the same method. Most of those were relaxed by a learned potential and then loosely by DFT, which in a few left the potential's cell as it was.", "In our tests the cohesive energies of Th to Cm missed by up to 1 eV per atom.", "The density takes Pu's mass number as 244.", "A label such as Na1 counts that element's sites, in the structure's order.", "The formation energy is relative to bcc Na, fcc Ac, distorted δ-Pu (not its usual form, antiferromagnetic in r²SCAN+rVV10, unlike the real metal) and trigonal Se.", "Our list of phases has no other structure of this formula, so none was compared.", "A partly filled 5f shell has several states in r²SCAN, and a calculation can end in one that is up to 0.1 eV per atom above the lowest, with another gap and another ranking of the magnetic orders.", "The moments on plutonium are the spins alone, without the orbital moment, which opposes the spin and is usually as large or larger. The real moments on plutonium, and their order, may be quite different, or they may vanish. With five 5f electrons plutonium's real moment is about 1 μB at most, and with six it is zero, so a larger spin here doesn't mean a larger real moment.", "Actinium and plutonium have no stable isotopes, so this crystal is radioactive.", "With spin–orbit coupling a gap in r²SCAN+rVV10 is usually too narrow, so it needn't be nearer the real one than the gap without.", "r²SCAN+rVV10 can choose the wrong magnetic order, or give one to a crystal that really has none."], "caution": "Some of these results are doubtful; see the notes after them.", "structure": {"cell": {"a": 7.641, "b": 13.195, "c": 7.317, "beta": 110.32}, "sites": [["Na", "2a", 0, 0, 0], ["Na", "4g", 0, 0.3345, 0], ["Ac", "4h", 0, 0.1668, 0.5], ["Pu", "2d", 0, 0.5, 0.5], ["Se", "4i", 0.261, 0, 0.7425], ["Se", "8j", 0.2418, 0.3403, 0.7458]], "relaxed_in": "r²SCAN+rVV10", "before_relaxation": {"source": "a calculated one from the Alexandria database", "space_group": "C2/m", "cell": {"a": 7.68, "b": 13.301, "c": 7.439, "beta": 110.12}, "sites": [["Na", "2a", 0, 0, 0], ["Na", "4g", 0, 0.3358, 0], ["Ac", "4h", 0, 0.1669, 0.5], ["Pu", "2d", 0, 0.5, 0.5], ["Se", "4i", 0.2602, 0, 0.7371], ["Se", "8j", 0.2398, 0.3405, 0.7408]]}}, "values": {"formation_energy_eV_per_atom": -1.914, "energy_above_hull_meV_per_atom": 7, "cohesive_energy_eV_per_atom": 4.5, "band_gap_eV": 0.98, "gap_is_direct": true, "least_direct_gap_eV": 0.98, "density_g_per_cm3": 5.96, "volume_Å3_per_atom": 28.83, "magnetic_order": "ferromagnetic", "kind_of_order_is_decided_in_this_method": false, "net_moment_μB_per_formula_unit": 5.0, "formation_energy_with_spin_orbit_eV_per_atom": -1.905, "band_gap_with_spin_orbit_eV": 0.88, "dimensions_of_bonding": 3, "is_polar": false, "nearest_neighbours_Å": {"Pu–Se": 2.96, "Na–Se": 3.04, "Ac–Se": 3.08}, "neighbours": {"Na1": "6 Se (4 at 3.04 and 2 at 3.18 Å) [NaSe₆ octahedron]", "Na2": "6 Se (4 at 3.04 and 2 at 3.18 Å) [NaSe₆ octahedron]", "Ac": "6 Se (2 at 3.08 and 4 at 3.10 Å) [AcSe₆ octahedron, angles 84 to 93°]", "Pu": "6 Se at 2.96 Å [PuSe₆ octahedron]", "Se1": "1 Pu at 2.96 Å, 3 Na (2 at 3.04 and 1 at 3.18 Å) and 2 Ac at 3.08 Å", "Se2": "1 Pu at 2.96 Å, 3 Na (2 at 3.04 and 1 at 3.18 Å) and 2 Ac at 3.10 Å"}, "lowest_mixture_of_other_formulas": [{"formula": "NaAcSe2", "space_group": "R-3m", "share_of_atoms": 0.667, "formation_energy_eV_per_atom": -2.0, "structure_is_by_analogy": true}, {"formula": "NaPuSe2", "space_group": "R-3m", "share_of_atoms": 0.333, "formation_energy_eV_per_atom": -1.763, "structure_is_by_analogy": true}], "energy_above_that_mixture_meV_per_atom": 7}, "repeats": [{"of": "relaxation and ground state", "report": ["VASP relaxed Na₃Ac₂PuSe₆ again in r²SCAN+rVV10, from our DFT code's structure but with its own starting spins, with VASP's own PAW files and energies of the elements. Our DFT code's values are in brackets.", "It has space group C2/m, with a = 7.635 Å (7.641 Å), b = 13.184 Å (13.195 Å), c = 7.311 Å (7.317 Å), β = 110.33° (110.32°), and no atom shifted by more than 0.005 Å within the cell.", "Formation energy: −1.916 eV per atom (−1.914).", "Volume: 28.76 Å³ per atom (28.83).", "Gap: 0.96 eV (0.98).", "Net moment: 5.00 μB per formula unit (5.00).", "Largest site moment: 4.82 μB (4.84).", "Magnetism: undecided, since the lowest states are too close to rank with confidence. One has opposed spins and no net moment, and the results here are for another, which is ferromagnetic, with a net moment of 5.00 μB per formula unit (μ₀M = 0.169 T). The moments within atomic spheres, whose radii are about 0.4 of each atom's shortest bond and so grow with it, are Pu 4.82 μB.", "This is the lowest state found from six collinear starts. On the structure relaxed from parallel spins, rougher runs with fewer k-points give the states these energies in meV per Pu, by the share of Pu–Pu pairs that are opposed: all at 7.31 Å and none at 7.62 Å, −0.1; parallel, 0; none at 7.31 Å and all at 7.62 Å, +0.3; all at 7.31 Å and half at 7.62 Å, +0.3. With the full k-points, and relaxed only where that promised a gain, the best other state lies 0.2 meV per Pu higher. In the rougher runs, an opposed order at +3.0 meV per Pu has a gap in r²SCAN+rVV10 that is 0.08 eV wider than parallel spins'. The list leaves out further states, from +0.4 up."], "run_times": {"this_calculation": ["The learned potential PET-OMat, finite-difference Hessian to precondition DFT's relaxation, 2 runs: 10 s (12 atoms) and 15 s (24 atoms) on 4 vCPUs (AMD EPYC)."]}}], "notes_on_the_results": {"notes": ["Another state ties with parallel spins, which are shown by convention.", "Through its 6 Se, each Na shares edges with 6 Na, 4 Ac and 2 Pu, and corners with 4 Ac and 2 Pu. Through its 6 Se, Ac shares edges with 6 Na, 3 Ac and 3 Pu, and corners with 6 Na. Through its 6 Se, Pu shares edges with 6 Na and 6 Ac, and corners with 6 Na.", "The magnetic order is undecided, since the lowest states are too close to rank with confidence.", "The band gap is direct, at the zone-boundary point k = (0, 1, 0). Both edges of the gap belong to the majority spin. The conduction bands are as low at a point near k = (0.08, 0.75, −0.17), to within 0.01 eV. r²SCAN puts the filled 5f levels of plutonium too high and the empty ones too low, so the real gap may be much wider than r²SCAN's. Here k is in the reciprocal axes of the conventional cell."]}, "run_times": {"relaxation_and_ground_state": ["The learned potential PET-OMat, first guess at the structure, which DFT may not use (12 atoms): 7 s on 4 vCPUs (AMD EPYC).", "Our DFT code, r²SCAN+rVV10 single point, 4 runs (12 atoms, spin-polarised): from 2.8 min (36 k-points, light settings) to 5.5 min (3×3×3 k-mesh) on 4 vCPUs (Intel Xeon), summing to 15 min.", "Our DFT code, r²SCAN+rVV10 single point, 8 runs (spin-polarised): from 46 s (24 atoms, 18 k-points, light settings) to 2.8 min (12 atoms, 5×5×5 k-mesh) on 16 vCPUs (Intel Xeon), summing to 12 min.", "Our DFT code, r²SCAN+rVV10 single point (24 atoms, 90 k-points, spin-polarised): 13 min on 32 vCPUs (Intel Xeon).", "Our DFT code, r²SCAN+rVV10 relaxation (12 atoms, 4×4×4 k-mesh, spin-polarised, 6 steps): 5.4 min on 16 vCPUs (Intel Xeon).", "Our DFT code, r²SCAN+rVV10 relaxation (24 atoms, 18 k-points, spin-polarised, 2 steps): 8.1 min on 32 vCPUs (Intel Xeon).", "Our DFT code, r²SCAN+rVV10 relaxation, with its SCF unconverged (24 atoms, 18 k-points, spin-polarised): 4.9 min on 16 vCPUs (Intel Xeon).", "Our DFT code, r²SCAN+rVV10 single point with band energies, 3 runs (12 atoms, spin-polarised): from 87 s (36 k-points, bands at 16 k-points) to 3.4 min (180 k-points, bands at 129 k-points) on 16 vCPUs (Intel Xeon), summing to 6.6 min.", "Our DFT code, r²SCAN+rVV10+SOC single point with band energies, 2 runs (12 atoms, 36 k-points): 3.3 min (bands at 16 k-points) and 11 min (with a search for the band edges over many further k-points) on 32 vCPUs (Intel Xeon).", "Together these used 28 vCPU-hours."]}}